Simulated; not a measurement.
{"formula": "Ca2FeAlAsO3", "space_group": "P4/nmm", "property": "relaxed structure and formation energy", "method": {"name": "r²SCAN", "program": "dft", "known_error": "On oxides and halides in our tests, it missed measured formation enthalpies by 0.07 eV per atom and volumes by 1% on average. Its competing phases and elements may have used any of our builds. Put on one zero, their energies agreed within 0.13 meV per atom in nine of ten, but about one magnetic run in fifty ended in another state."}, "notes": ["A learned potential took the relaxation's first steps, and DFT finished it. No distortion of lower symmetry was looked for, except any that an order of spins or orbitals brings, so the crystal may be unstable against one.", "The hull is built from a list of measured and predicted phases of these elements, in the same method. Most of those were relaxed by a learned potential and then loosely by DFT, which in a few left the potential's cell as it was.", "In our tests the cohesive energies of 22 transition metals missed by 0.4 eV per atom on average, and a compound carries its elements' errors in proportion.", "A label such as Ca1 counts that element's sites, in the structure's order.", "Our list of phases has no other structure of this formula, so none was compared.", "In square sheets of Fe in tetrahedra, r²SCAN gives moments that are too large, and often a gap. Real crystals with such sheets are mostly metals, with smaller moments or, as in FeSe and LiFeAs, no magnetic order.", "r²SCAN can give a metal moments that are too large, or that the real one lacks, and can choose the wrong order."], "caution": "Some of these results are doubtful; see the notes after them.", "structure": {"origin_choice": 2, "cell": {"a": 3.7, "c": 15.621}, "sites": [["Ca", "2c", 0.25, 0.25, 0.2052], ["Ca", "2c", 0.25, 0.25, 0.4202], ["Fe", "2a", 0.75, 0.25, 0], ["Al", "2c", 0.25, 0.25, 0.6793], ["As", "2c", 0.25, 0.25, 0.8987], ["O", "2c", 0.25, 0.25, 0.5645], ["O", "4f", 0.75, 0.25, 0.3002]], "relaxed_in": "r²SCAN", "before_relaxation": {"source": "a calculated one from the Materials Cloud three-dimensional crystals database, as copied in the data set Massive Atomic Diversity", "space_group": "P4/nmm", "origin_choice": 2, "cell": {"a": 3.702, "c": 14.959}, "sites": [["Ca", "2c", 0.25, 0.25, 0.1951], ["Ca", "2c", 0.25, 0.25, 0.4174], ["Fe", "2a", 0.75, 0.25, 0], ["Al", "2c", 0.25, 0.25, 0.687], ["As", "2c", 0.25, 0.25, 0.9088], ["O", "2c", 0.25, 0.25, 0.5664], ["O", "4f", 0.75, 0.25, 0.2924]]}}, "values": {"formation_energy_eV_per_atom": -2.46, "energy_above_hull_meV_per_atom": 0, "cohesive_energy_eV_per_atom": 5.44, "band_gap_eV": 0.0, "states_at_fermi_level_per_eV_per_atom": 0.09, "unenhanced_sommerfeld_coefficient_mJ_per_K2_per_mol_of_atoms": 0.22, "density_g_per_cm3": 4.44, "volume_Å3_per_atom": 13.36, "magnetic_order": "antiferromagnetic", "kind_of_order_is_decided_in_this_method": true, "net_moment_μB_per_formula_unit": 0.0, "dimensions_of_bonding": 3, "is_polar": false, "nearest_neighbours_Å": {"Al–O": 1.79, "Ca–O": 2.25, "Fe–As": 2.43}, "neighbours": {"Ca1": "4 O at 2.37 Å and 4 As at 3.08 Å [CaO₄As₄ square antiprism]", "Ca2": "9 O (1 at 2.25 and 8 at 2.63 Å)", "Fe": "4 As at 2.43 Å and 4 Fe at 2.62 Å [FeAs₄ tetrahedron, angles 99 to 115°]", "Al": "5 O (1 at 1.79 and 4 at 1.88 Å) [AlO₅ square pyramid]", "As": "4 Fe at 2.43 Å and 4 Ca at 3.08 Å", "O1": "1 Al at 1.79 Å and 5 Ca (1 at 2.25 and 4 at 2.63 Å)", "O2": "2 Al at 1.88 Å (160° apart) and 4 Ca (2 at 2.37 and 2 at 2.63 Å)"}, "shortest_distances_of_other_pairs_Å": {"Ca–Al": 3.04, "Ca–Ca": 3.36, "Al–Al": 3.7, "Ca–Fe": 3.7}, "lowest_mixture_of_other_formulas": [{"formula": "Ca2Al2O5", "space_group": "Ima2", "share_of_atoms": 0.562, "formation_energy_eV_per_atom": -3.308, "structure_is_from": "the Materials Project"}, {"formula": "CaFeAs2", "space_group": "P2_1/m", "share_of_atoms": 0.231, "formation_energy_eV_per_atom": -0.736, "structure_is_from": "our own calculations"}, {"formula": "CaO", "space_group": "Fm-3m", "share_of_atoms": 0.125, "formation_energy_eV_per_atom": -3.219, "structure_is_from": "the Materials Project"}, {"formula": "Fe14As", "space_group": "P-1", "share_of_atoms": 0.072, "formation_energy_eV_per_atom": -0.029, "structure_is_from": "our own calculations"}, {"formula": "CaAs", "space_group": "P-62m", "share_of_atoms": 0.01, "formation_energy_eV_per_atom": -1.288, "structure_is_from": "the Materials Project"}], "energy_above_that_mixture_meV_per_atom": -12}, "measured": ["Measured: band gap 0 eV (42622 type, a metal, no gap)."], "notes_on_the_results": {"notes": ["The states at the Fermi level are averaged over about 0.1 eV. Its bands overlap so little that this average may be what gives it most of them, so they and the Sommerfeld coefficient are only rough.", "Through its 4 As and 4 O, Ca1 shares faces with 5 Ca, edges with 4 Fe and 4 Al, and corners with 8 Ca and 8 Fe. Through its 9 O, Ca2 shares faces with 5 Ca and 4 Al, edges with 4 Ca, and corners with 8 Ca and 1 Al. Through its 4 As, Fe shares edges with 4 Ca and 4 Fe, and corners with 8 Ca and 4 Fe (Fe–As–Fe 99°). Through its 5 O, Al shares faces with 4 Ca, edges with 4 Ca, and corners with 1 Ca and 4 Al (Al–O–Al 160°).", "The formation energy is relative to fcc Ca, ferromagnetic bcc Fe, fcc Al, black As (not its usual form) and O₂ molecules.", "The relaxed crystal is itself among the listed phases, one from our own calculations.", "In its magnetic order, a distortion strains the crystal by up to 1.0% and shifts atoms by up to 0.09 Å, which is averaged out in the structure that is given.", "It has no gap, as the valence and conduction bands overlap, by at least 0.12 eV."]}, "run_times": {"relaxation_and_ground_state": ["r²SCAN single point, 2 runs (16 atoms): 11 s (256 k-points, light settings) and 13 s (50 k-points, spin-polarised) on 4 vCPUs (AMD EPYC).", "r²SCAN single point, 14 runs (spin-polarised): from 10 s (16 atoms, 256 k-points, light settings) to 48 s (64 atoms, 64 k-points, light settings) on 16 vCPUs (AMD EPYC), summing to 5.8 min.", "r²SCAN relaxation, 4 runs: from 14 s (16 atoms, 196 k-points, spin-polarised, 8 steps) to 44 s (32 atoms, 96 k-points, spin-polarised, 7 steps) on 16 vCPUs (AMD EPYC), summing to 1.8 min.", "r²SCAN single point with band energies, 3 runs (32 atoms, 200 k-points, spin-polarised): from 34 s (bands at 15 k-points) to 2.1 min (bands at 176 k-points) on 16 vCPUs (AMD EPYC), summing to 3.2 min.", "Together these used 2.9 vCPU-hours."]}}